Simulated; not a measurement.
{"formula": "SrYIO6", "space_group": "P-31c", "property": "refractive index and optical absorption", "method": {"name": "r²SCAN by independent particles, moved to HSE06's gap, without excitons, local fields, phonons or spin–orbit coupling", "program": "dft", "known_error": "In our tests on 54 crystals with direct gaps over 1.2 eV, it missed the refractive index measured below the gap by 3% on average, while Abbe numbers were about a quarter too high, and absorption near the edge was often only half the measured."}, "notes": ["If p, d or f levels of I form a band edge, spin–orbit coupling mixes them, which can brighten a weak or forbidden transition, though not one that parity forbids, and can shrink the spread between polarisations.", "The remaining notes are on the crystal's structure and ground state.", "The gap in r²SCAN is typically 20 to 30% too narrow, by our tests."], "values": {"refractive_index_at_long_wavelengths": 1.77, "electronic_permittivity": 3.15, "refractive_index_at_589_nm": 1.8, "refractive_index_at_589_nm_by_polarisation": {"across c": 1.82, "along c": 1.75}, "birefringence_at_long_wavelengths": 0.069, "birefringence_at_589_nm": 0.073, "abbe_number": 46, "onset_of_direct_absorption_at_1_per_μm_eV": 5.12, "onset_above_band_gap_eV": 0.52, "onset_of_direct_absorption_at_10_per_μm_eV": 5.54, "direct_absorption_at_589_nm_per_μm": 0, "efficiency_of_an_ideal_solar_cell_0.5_μm_thick_by_direct_absorption_percent": 0.0}, "structure": {"cell": {"a": 5.61, "c": 10.104}, "sites": [["Sr", "2b", 0, 0, 0], ["Y", "2c", "1/3", "2/3", 0.25], ["I", "2d", "2/3", "1/3", 0.25], ["O", "12i", 0.0503, 0.3965, 0.6443]], "relaxed_in": "r²SCAN", "starting_structure": "a calculated one from the Alexandria database"}, "ground_state": {"method": "r²SCAN", "program": "dft", "energy_above_hull_meV_per_atom": 21, "magnetic_order": "none"}, "notes_on_the_results": {"notes": ["Every transition is moved up by 1.18 eV, which makes the least direct gap 4.70 eV, as in HSE06. The band gap in HSE06 is 4.59 eV, and without phonons nothing is absorbed between the two.", "The transition across r²SCAN's least direct gap, at Γ, is forbidden or nearly so: its Kane energy 2|p|²/m is under 0.01 eV. The first transition at that point whose mean Kane energy is 1 eV or more lies 0.62 eV higher.", "Direct absorption that is under 1 per μm, but can still matter in a thick piece, begins at the least direct gap of 4.70 eV.", "Some polarisation reaches 1 per μm at 5.06 eV, and at 5.18 eV all of them do, a spread of 0.12 eV. By axis, it is first reached at 5.18 eV across c and 5.06 eV along c.", "Up to 12 eV, the mean ε₂, smoothed by 0.1 eV, has peaks of 1.7 at 6.1 eV and 10 at 10.8 eV.", "The onsets share the error of HSE06's gap. In our tests on crystals other than halides to which it gave 4 to 6 eV, HSE06 missed 14 measured band gaps by 0.4 eV on average, nearly always too narrow, and 28 edges of absorption by as much, either way."]}, "run_times": {"this_property": ["HSE06 single point (18 atoms, 32 k-points): 18 s on 16 vCPUs (Intel Xeon).", "r²SCAN single point with independent-particle optics (18 atoms, 75 k-points, 152 bands, k·p interpolation between the k-points): 75 s on 4 vCPUs (Intel Xeon).", "r²SCAN single point with independent-particle optics (18 atoms, 75 k-points, 1 k-point for the optics, 53 empty bands): 17 s on 4 vCPUs (Intel Xeon).", "Together these used 11 vCPU-minutes."]}}